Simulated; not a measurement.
{"formula": "TiV2O7", "space_group": "Pa-3", "property": "spin–orbit splittings at the band edges", "method": {"name": "r²SCAN with spin–orbit coupling", "program": "dft", "known_error": "In our tests on 11 semiconductors with no atom heavier than tellurium, r²SCAN's split-off energies were typically 5% under the measured ones (in Carrier and Wei, arXiv:cond-mat/0403409), while its gaps are usually too narrow, and its spin splittings have had only one test against measurement (Sakano et al., arXiv:1205.3005)."}, "notes": ["The bands, and so the gap, were made self-consistent with spin–orbit coupling, with no atom moved.", "The crystal has an inversion, which with time reversal keeps every level twofold, so no band's spins are split.", "Coordinates of k are in the reciprocal axes of the conventional cell.", "The remaining notes are on the crystal's structure and ground state.", "In our tests on thirteen oxides of pentavalent V, the gap in r²SCAN was from 13% narrower than the measured one to 30% wider, and more often wider."], "structure": {"cell": {"a": 8.566}, "sites": [["Ti", "4a", 0, 0, 0], ["V", "8c", 0.3812, 0.3812, 0.3812], ["O", "4b", 0.5, 0.5, 0.5], ["O", "24d", 0.0643, 0.6933, 0.4013]], "relaxed_in": "r²SCAN", "starting_structure": "a calculated one from the Materials Project"}, "values": {"r²SCAN_gap_without_the_coupling_eV": 2.4, "r²SCAN_gap_with_the_coupling_eV": 2.4, "valence_top_at": "near k = (0.25, 0, 0)", "conduction_bottom_at": "Γ", "valence_spin_splitting_meV": 0, "valence_spin_splitting_coefficient_α_eV_Å": 0, "conduction_split_off_energy_eV": 0.004, "conduction_spin_splitting_meV": 0, "conduction_spin_splitting_coefficient_α_eV_Å": 0}, "ground_state": {"method": "r²SCAN", "program": "dft", "energy_above_hull_meV_per_atom": 0, "magnetic_order": "none"}, "notes_on_the_results": {"notes": ["Without the coupling, the conduction edge at Γ is a threefold level. With it, the edge there is fourfold, counting spins, and a twofold level lies 3.6 meV higher, which is the split-off energy.", "Without the coupling, the valence edge isn't a threefold level that lies clear of the other bands, so it gets no split-off energy."]}, "run_times": {"this_property": ["r²SCAN+SOC single point with band energies (40 atoms, 3×3×3 k-mesh, with a search for the band edges over many further k-points): 27 s on 16 vCPUs (AMD EPYC)."]}}